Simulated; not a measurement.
{"material": "amorphous SiO₂/largely crystalline HfO₂ with an oxide layer of 75% P and 25% Li", "family": "dipole layers between amorphous silica and largely crystalline hafnia", "design": {"dopant": "Li", "codopant": "P", "share": 75}, "added_cations_1e14_per_cm2": {"Li": 1.81, "P": 5.44}, "method": "Learned potentials made this structure. NEP89 quenched the two films, and PET-MAD relaxed them, and then, with every mass set to 25 u, melted the middle of the stack at 5000 K, held it at 3200 K for 4.5 ps, cooled it to 1400 K in 9 ps and then to 100 K, and relaxed it. r²SCAN at 500 eV (PAW, Γ point, dipole correction) then relaxed it for up to 12 steps, towards 0.12 eV/Å. Atoms tagged 0 stayed where the potentials put them, and those tagged 2 moved as one body. The undoped stacks' and crystalline oxides' values were calculated beforehand in the DFT code, with the same PAW files. A threshold shift is the vacuum step of a blank, which is the same stack with a layer of HfO₂, less this stack's. In trials with P alone, no chain of bonds joined the silica to the hafnia in 3 of 16 cells. The shift of such a cell is that of two separate faces with the oxide between them, and not of a bonded gate stack.", "check_against_measurements": "This method missed its check: for six elements, differences between mean shifts were 0.32 V off, where 0.25 was allowed and predicting no change gives 0.44. That supports a large change's direction, and not its size. The other quantities are unchecked. No measured shift was compared for Li. No measured shift was compared for P.", "limits": "There is no silicon channel, gate metal or fixed charge, and the layer was put at the interface by hand. The potentials have no explicit long-range electrostatics. PET-MAD's energies favour large dipoles more than r²SCAN's do, so it probably exaggerates differences between layers. The slab's free faces can set its gap. The melt's height is fixed by an assumed volume for each oxide, which the added thickness mostly repeats.", "note": "This is one small glass. Its step scatters from glass to glass by 0.6 to 1.2 V, depending on the layer, so only the mean of many is a prediction. A state's shares are as the DFT code divides it among the atoms, and another division would give other shares.", "zero_of_the_shifts": "The blank only adds HfO₂ to HfO₂, which should shift nothing, yet its vacuum step lies 0.26 ± 0.05 V from that of the stack with no layer, for an unknown cause. So the zero of these shifts is unsure by about that much, and those from the blank were mostly more negative than the measured ones.", "threshold_shift_of_all_cells_V": {"mean": -0.681, "standard_error": 0.123, "cells": 127, "mean_from_the_stack_with_no_layer": -0.417}, "r2SCAN": {"vacuum_step_hafnia_less_silica_eV": -0.379, "slab_gap_eV": 4.145, "highest_filled_state_shares": {"O": 0.95, "Si": 0.0, "Hf": 0.05, "P": 0.0, "Li": 0.0}, "lowest_empty_state_shares": {"O": 0.42, "Si": 0.01, "Hf": 0.55, "P": 0.02, "Li": 0.0}, "threshold_shift_V": -1.146, "largest_force_left_eV_per_angstrom": 0.109, "dopants": {"Li": {"effective_coordination_number": 2.43, "oxygen_bond_angstrom": 1.861, "share_of_its_oxygens_on_Si": 0.0, "share_of_its_oxygens_on_Hf": 0.6}, "P": {"effective_coordination_number": 3.9, "oxygen_bond_angstrom": 1.534, "share_of_its_oxygens_on_Si": 0.22, "share_of_its_oxygens_on_Hf": 0.61}}, "Si_O_Si_bridges": 45, "oxygens_on_one_Si": 6, "O_O_bonds": 0}, "structure_from_the_learned_potentials": {"cell_angstrom": [10.5, 10.5, 30.0], "elements": "O Si Si O O O Si O O O O Si O Si Si O Si Si O O O Si Si O O O O O O O O O Si O O O Si Si O O O Si O O O O Si O Si O Si O O O O Si O O Si Si O O Si Si O O Si O Si O O O Hf O O Hf O O Hf O O O Hf Hf Hf O O Hf O O Hf O O Hf O O O Hf O O O O O O Hf Hf O O O O O O O O O O O Hf Hf O O O O O O Hf Hf O O Hf O O Hf Hf Hf O O O O Hf O Hf Hf Hf P O P O O O O P P O O O P O Li O O O P Li O O O O", "tags": "110111100111101011111011101101111001010000000011000001100111110010010000122122112221122122111222111111122111211212221221112122122211222221111221111111111111111111111111", "positions_angstrom": [[1.543, 2.644, 9.857], [2.108, 8.508, 9.516], [0.545, 3.571, 9.02], [2.008, 0.943, 11.753], [10.379, 4.604, 10.102], [7.773, 8.83, 14.41], [4.401, 3.774, 12.986], [4.433, 6.752, 5.433], [5.133, 9.379, 5.929], [0.634, 8.94, 10.26], [4.845, 5.49, 9.665], [9.736, 5.821, 10.962], [0.576, 9.432, 12.824], [8.955, 9.348, 7.069], [6.822, 9.647, 11.392], [5.259, 4.156, 5.489], [2.986, 6.27, 14.202], [1.244, 7.947, 12.483], [3.319, 4.932, 13.401], [5.8, 0.036, 10.54], [8.415, 5.466, 11.906], [8.358, 6.497, 8.323], [4.264, 8.403, 12.729], [5.91, 4.296, 12.497], [3.61, 3.053, 11.756], [4.256, 7.725, 7.87], [9.017, 6.705, 9.775], [8.294, 2.948, 12.329], [6.817, 6.023, 8.247], [7.377, 0.05, 12.672], [1.643, 7.122, 13.845], [5.027, 8.808, 15.883], [4.586, 0.141, 9.458], [9.848, 2.943, 8.045], [9.446, 10.3, 8.283], [2.811, 8.284, 11.9], [4.066, 5.213, 5.867], [2.729, 2.083, 10.816], [5.896, 3.523, 7.899], [5.955, 1.586, 5.974], [10.474, 4.151, 5.756], [6.244, 3.152, 6.353], [1.408, 8.662, 8.106], [2.59, 8.597, 5.866], [10.284, 9.016, 6.144], [8.441, 7.936, 7.643], [7.364, 4.213, 11.755], [10.028, 0.563, 10.831], [6.064, 0.06, 6.587], [7.864, 3.404, 6.167], [1.165, 8.214, 6.573], [2.559, 4.74, 5.419], [1.379, 4.453, 7.922], [8.188, 9.268, 10.53], [3.808, 1.51, 9.754], [1.242, 4.994, 6.371], [0.971, 6.608, 6.402], [2.62, 6.923, 9.566], [0.509, 0.451, 12.132], [9.67, 9.807, 9.882], [5.72, 8.506, 11.968], [7.036, 4.09, 10.156], [9.262, 3.897, 6.831], [3.867, 6.323, 8.66], [3.399, 9.519, 9.621], [5.434, 0.229, 8.087], [4.122, 8.143, 6.272], [0.243, 6.858, 11.764], [6.134, 4.733, 8.96], [9.126, 5.378, 7.473], [7.634, 10.082, 6.43], [3.843, 5.244, 7.466], [5.688, 6.351, 20.389], [5.524, 7.658, 22.764], [5.523, 10.382, 22.571], [1.185, 3.323, 17.842], [9.024, 7.658, 22.763], [7.276, 5.172, 24.525], [8.487, 2.411, 16.227], [3.938, 1.016, 20.898], [9.026, 10.381, 22.571], [0.273, 2.731, 24.576], [9.024, 3.879, 24.152], [8.597, 1.813, 19.738], [5.582, 8.354, 17.866], [3.773, 5.172, 24.526], [9.022, 2.407, 22.763], [4.403, 2.554, 16.244], [3.773, 7.98, 24.578], [7.274, 2.73, 24.581], [9.306, 5.309, 20.282], [10.357, 1.24, 20.557], [6.984, 1.671, 20.823], [9.025, 9.128, 24.154], [0.275, 7.98, 24.577], [0.275, 10.423, 24.528], [0.527, 4.12, 19.702], [0.814, 0.175, 19.135], [8.516, 9.931, 19.698], [8.412, 0.74, 14.957], [5.109, 2.611, 18.312], [10.275, 1.509, 13.144], [5.842, 4.431, 19.912], [0.273, 5.173, 24.526], [2.025, 3.878, 24.152], [6.477, 4.359, 17.98], [9.918, 2.313, 17.661], [3.694, 6.481, 20.898], [7.274, 10.421, 24.528], [8.227, 3.738, 19.405], [5.481, 8.321, 19.945], [9.026, 5.132, 22.568], [4.565, 9.993, 18.395], [2.025, 10.381, 22.571], [5.525, 5.132, 22.57], [5.525, 2.407, 22.765], [7.599, 6.467, 20.95], [5.525, 3.879, 24.152], [7.274, 6.543, 23.052], [3.36, 3.643, 20.593], [9.297, 6.769, 16.054], [6.582, 2.91, 16.393], [2.025, 2.406, 22.763], [0.38, 6.356, 20.96], [3.774, 2.731, 24.578], [3.774, 1.292, 23.054], [3.941, 9.682, 20.182], [7.275, 7.98, 24.58], [2.023, 5.132, 22.569], [2.024, 9.128, 24.153], [7.536, 8.934, 17.534], [0.217, 4.849, 16.842], [0.273, 6.542, 23.051], [5.525, 9.128, 24.154], [0.273, 1.292, 23.053], [2.024, 7.658, 22.761], [3.774, 10.422, 24.529], [2.589, 3.143, 16.438], [3.926, 0.59, 15.819], [2.156, 5.149, 20.481], [4.695, 4.843, 16.877], [7.273, 1.292, 23.054], [3.774, 6.543, 23.052], [5.017, 2.604, 20.274], [9.692, 2.993, 13.136], [8.262, 4.608, 16.871], [8.481, 9.935, 18.161], [9.278, 3.231, 14.599], [4.271, 7.193, 13.787], [9.955, 9.862, 17.718], [2.061, 9.338, 19.765], [7.519, 10.268, 14.219], [9.445, 5.665, 17.021], [7.912, 0.892, 17.894], [4.103, 9.748, 13.7], [0.163, 3.961, 12.612], [4.731, 10.049, 15.098], [4.631, 2.886, 14.295], [9.064, 7.602, 14.575], [2.564, 5.168, 18.25], [3.9, 7.14, 17.698], [6.097, 0.259, 14.773], [3.49, 5.783, 17.18], [8.773, 8.979, 21.247], [6.301, 6.385, 18.385], [9.337, 6.186, 18.491], [2.794, 6.0, 15.811], [1.922, 1.539, 18.488]]}, "structure_after_r2SCAN": {"cell_angstrom": [10.5, 10.5, 30.0], "elements": "O Si Si O O O Si O O O O Si O Si Si O Si Si O O O Si Si O O O O O O O O O Si O O O Si Si O O O Si O O O O Si O Si O Si O O O O Si O O Si Si O O Si Si O O Si O Si O O O Hf O O Hf O O Hf O O O Hf Hf Hf O O Hf O O Hf O O Hf O O O Hf O O O O O O Hf Hf O O O O O O O O O O O Hf Hf O O O O O O Hf Hf O O Hf O O Hf Hf Hf O O O O Hf O Hf Hf Hf P O P O O O O P P O O O P O Li O O O P Li O O O O", "tags": "110111100111101011111011101101111001010000000011000001100111110010010000122122112221122122111222111111122111211212221221112122122211222221111221111111111111111111111111", "positions_angstrom": [[1.513, 2.629, 9.859], [2.09, 8.475, 9.529], [0.545, 3.571, 9.02], [2.013, 0.872, 11.689], [10.371, 4.593, 10.103], [7.684, 8.583, 14.259], [4.411, 3.636, 12.937], [4.433, 6.752, 5.433], [5.133, 9.379, 5.929], [0.588, 8.877, 10.239], [4.848, 5.492, 9.664], [9.7, 5.784, 10.969], [0.602, 9.381, 12.803], [8.955, 9.348, 7.069], [6.772, 9.572, 11.301], [5.259, 4.156, 5.489], [2.995, 6.139, 14.104], [1.221, 7.884, 12.471], [3.315, 4.778, 13.342], [5.747, 0.04, 10.54], [8.394, 5.412, 11.935], [8.358, 6.497, 8.323], [4.244, 8.263, 12.58], [5.926, 4.184, 12.482], [3.652, 2.958, 11.668], [4.256, 7.725, 7.87], [8.981, 6.674, 9.79], [8.324, 2.858, 12.207], [6.817, 6.023, 8.247], [7.326, -0.096, 12.616], [1.677, 7.035, 13.784], [4.961, 8.555, 15.744], [4.556, 0.115, 9.433], [9.848, 2.943, 8.045], [9.446, 10.3, 8.283], [2.754, 8.194, 11.788], [4.066, 5.213, 5.867], [2.715, 2.024, 10.761], [5.896, 3.523, 7.899], [5.955, 1.586, 5.974], [10.474, 4.151, 5.756], [6.244, 3.152, 6.353], [1.408, 8.662, 8.106], [2.59, 8.597, 5.866], [10.284, 9.016, 6.144], [8.441, 7.936, 7.643], [7.369, 4.134, 11.73], [10.008, 0.507, 10.829], [6.064, 0.06, 6.587], [7.864, 3.404, 6.167], [1.165, 8.214, 6.573], [2.559, 4.74, 5.419], [1.379, 4.453, 7.922], [8.144, 9.231, 10.441], [3.742, 1.473, 9.642], [1.242, 4.994, 6.371], [0.971, 6.608, 6.402], [2.592, 6.884, 9.53], [0.522, 0.384, 12.106], [9.65, 9.769, 9.865], [5.676, 8.384, 11.777], [7.05, 4.079, 10.132], [9.262, 3.897, 6.831], [3.867, 6.323, 8.66], [3.393, 9.477, 9.618], [5.434, 0.229, 8.087], [4.122, 8.143, 6.272], [0.179, 6.824, 11.779], [6.134, 4.733, 8.96], [9.126, 5.378, 7.473], [7.634, 10.082, 6.43], [3.843, 5.244, 7.466], [5.594, 6.076, 20.208], [5.422, 7.347, 22.575], [5.421, 10.07, 22.382], [1.113, 3.044, 17.704], [8.922, 7.346, 22.574], [7.174, 4.86, 24.336], [8.417, 2.159, 16.113], [3.857, 0.731, 20.708], [8.924, 10.07, 22.382], [0.171, 2.419, 24.386], [8.922, 3.567, 23.963], [8.56, 1.532, 19.62], [5.582, 8.1, 17.724], [3.671, 4.861, 24.337], [8.92, 2.096, 22.574], [4.318, 2.32, 16.145], [3.671, 7.669, 24.389], [7.171, 2.419, 24.392], [9.206, 5.052, 20.097], [10.332, 0.993, 20.449], [6.919, 1.348, 20.64], [8.923, 8.816, 23.965], [0.172, 7.668, 24.388], [0.172, 10.111, 24.339], [0.439, 3.857, 19.528], [0.727, -0.131, 18.997], [8.7, 9.671, 19.481], [8.42, 0.478, 14.853], [4.994, 2.338, 18.168], [10.301, 1.445, 13.114], [5.775, 4.147, 19.76], [0.171, 4.861, 24.337], [1.922, 3.566, 23.963], [6.426, 4.09, 17.849], [9.847, 2.057, 17.525], [3.603, 6.214, 20.711], [7.172, 10.109, 24.339], [8.152, 3.455, 19.252], [5.468, 8.06, 19.786], [8.923, 4.82, 22.379], [4.55, 9.727, 18.238], [1.922, 10.069, 22.382], [5.422, 4.821, 22.381], [5.422, 2.096, 22.576], [7.507, 6.183, 20.765], [5.422, 3.567, 23.964], [7.171, 6.232, 22.863], [3.261, 3.375, 20.404], [9.19, 6.46, 15.836], [6.521, 2.632, 16.293], [1.922, 2.095, 22.574], [0.279, 6.085, 20.775], [3.672, 2.42, 24.39], [3.671, 0.98, 22.865], [3.898, 9.398, 20.016], [7.172, 7.668, 24.391], [1.921, 4.82, 22.38], [1.922, 8.816, 23.964], [7.539, 8.666, 17.398], [0.152, 4.586, 16.694], [0.171, 6.231, 22.862], [5.423, 8.817, 23.965], [0.17, 0.98, 22.864], [1.921, 7.347, 22.572], [3.672, 10.11, 24.34], [2.504, 2.896, 16.284], [3.867, 0.354, 15.701], [2.056, 4.889, 20.305], [4.622, 4.586, 16.751], [7.171, 0.981, 22.865], [3.671, 6.232, 22.863], [4.917, 2.34, 20.125], [9.681, 2.905, 13.089], [8.195, 4.331, 16.734], [8.517, 9.684, 17.94], [9.174, 3.09, 14.519], [4.28, 7.029, 13.604], [9.955, 9.636, 17.416], [2.024, 9.059, 19.57], [7.484, 10.037, 14.14], [9.374, 5.397, 16.847], [7.863, 0.613, 17.753], [4.118, 9.587, 13.569], [0.145, 3.908, 12.618], [4.699, 9.828, 15.0], [4.618, 2.693, 14.201], [8.665, 7.034, 14.267], [2.48, 4.933, 18.093], [3.888, 6.882, 17.638], [6.086, 0.033, 14.749], [3.447, 5.553, 17.071], [8.673, 8.666, 21.059], [6.267, 6.109, 18.221], [9.263, 5.941, 18.307], [2.789, 5.859, 15.701], [1.817, 1.253, 18.351]]}, "run_times": ["melt and quench of 2 cells with the learned potential PET-MAD, 64 runs (168 atoms): 2,181 to 4,657 s each on 4 vCPUs (AMD EPYC, Intel Xeon).", "r²SCAN relaxation, 128 runs (168 atoms): 106 to 568 s each on 16 vCPUs (AMD EPYC, Intel Xeon).", "HSE06 single point, 4 runs (168 atoms): 390 to 736 s each on 16 vCPUs (AMD EPYC, Intel Xeon)."]}